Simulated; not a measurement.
{"title": "First ligand exchange, on hydroxylated bixbyite In₂O₃(111), with 3.4 bridging OH per nm²: Sn(tBu)(NMe₂)₃ binds at O–H and loses NMe₂ as HNMe₂", "sort": "first ligand exchange", "process": "Steps of this sort occur in a precursor's half-cycle of atomic layer deposition. These molecules and this surface are one of many combinations that were calculated for comparison, and need not be a working process.", "equation": "O–H* + Sn(tBu)(NMe₂)₃ → O–Sn(tBu)(NMe₂)₂* + HNMe₂", "notation": "A star marks what is bound to the surface. tBu is tert-butyl and NMe₂ is dimethylamido.", "surface": "hydroxylated bixbyite In₂O₃(111), with 3.4 bridging OH per nm²", "molecules": ["Sn(tBu)(NMe₂)₃, (tert-butyl)tris(dimethylamido)tin", "HNMe₂, dimethylamine"], "series": [{"series": "on several surfaces: Sn(tBu)(NMe₂)₃ binds at X–H and loses NMe₂ as HNMe₂", "what_changes": "the surface", "here": "hydroxylated bixbyite In₂O₃(111), with 3.4 bridging OH per nm²"}, {"series": "on hydroxylated bixbyite In₂O₃(111), with 3.4 bridging OH per nm²: a precursor of Sn binds at O–H and loses NMe₂ as HNMe₂", "what_changes": "the rest of the precursor", "here": "Sn(tBu)(NMe₂)₃"}], "method": {"slab": "The slab was cut from the bulk crystal, with 3 trilayers, of which the lowest is held. Water was split on it, at places that were sought with the learned potential PET-MAD and ranked in r²SCAN+rVV10. Its back has the same ending, which is held too. The cell has r²SCAN+rVV10's own lattice constants. For this record DFT relaxed all but the 49 held atoms of the slab's 138 (In₄₈H₁₂O₇₈), in a periodic cell of 14.32 by 14.32 Å at 120° (1.78 nm²) that is 30 Å high.", "dft": "Plane-wave PAW DFT in our DFT code, with a cutoff of 540 eV (around which the plane waves fade out), the Γ point alone, Gaussian smearing of 0.01 eV and a dipole correction. Each gas is one molecule in a box, at the same cutoff. Structures were converged on r²SCAN+rVV10's own forces, to 0.03 eV/Å unless a doubt says otherwise, by our optimiser, in which a learned potential only chooses the next point. Each energy is then a single point with a search for lower electronic states, magnetic ones included. The values in HSE06-D3(BJ), rev-vdW-DF2 and RPBE are such single points on r²SCAN+rVV10's structures, and not those methods' own minima or saddles. RPBE has no dispersion term, so can put a state that dispersion binds, as it does a large adsorbed molecule, far too high.", "search": "Paths were searched with the potential PET-MAD (PET-MAD-S 1.6, learned from r²SCAN without spin), with D3(BJ) added. From 28 choices of reacting atoms it relaxed 224 poses with the bonds half made, tried to climb from 32 of them to saddles, and drove the bonds from 20 other starts, and found 36 paths, repeats included. The choices were of these sorts: at an OH bonded to two In, with that group's own hydrogen; at an OH bonded to three In, with that group's own hydrogen; at an OH bonded to three In, with the proton of a neighbour, an OH bonded to three In; at an OH bonded to three In, with the proton of a neighbour, an OH bonded to two In; at an OH bonded to two In, with the proton of a neighbour, an OH bonded to three In; at an O atom bonded to three In, with the proton of a neighbour, an OH bonded to two In; at an OH bonded to two In, with that group's own hydrogen, from a start that also touches an O atom bonded to four In; at an OH bonded to three In, with that group's own hydrogen, from a start that also touches an OH bonded to three In; and 2 more. A second learned potential made 192 further searches for saddles and relaxed 200 poses of the adsorbed gas. The path that is given began as the second potential's proposal. 4 of the lowest paths were then tried in DFT. The record gives one that runs downhill from the gas if there is one, and otherwise the lowest, preferring those without side reactions. Each saddle has a negative curvature in DFT, and was followed down on both sides. A lower path, or another reaction altogether, may exist. Any barrier between the gas and the path's start wasn't searched for in DFT.", "zero_point_terms": "They are harmonic, from the vibrations of 15 atoms at and around the reacting bonds, with all the others held. Each is for r²SCAN+rVV10's own states, and needn't suit a method whose value is between others. None is given for a value whose free molecule isn't wholly among those atoms.", "warnings": "The optimiser's points go through the program's interface for dynamics, which can warn of a trajectory's energy whenever the search jumps to an unrelated structure. A real change of electronic state at a given structure shows against its single point, and is then listed as a doubt."}, "known_errors": ["This sort of step missed our check against measurements. Against 4 measured apparent activation energies, of silanes with silica's OH and of water with Al–CH₃, with zero-point terms added, r²SCAN+rVV10 was off by 0.27 eV on average (31% of their mean size), and too low in 2. On the same structures the error was 0.26 eV (30%) in HSE06-D3(BJ), 0.28 eV (33%) in rev-vdW-DF2, 0.48 eV (56%) in RPBE. Of 5 differences over 0.3 eV between those cases, r²SCAN+rVV10 had the right sign in 3, and was off by 0.45 eV (55%) on average. One reference was measured in supercritical CO₂, and one is our slope through two measured rates. No barrier of a metal precursor, or on a nitride, was checked. As a rough test of energies, one molecule's ligand exchanges in r²SCAN+rVV10 released this share of a whole cycle's measured heat, which includes the film's condensation: 72% for Al₂O₃.", "In 97 random steps of this kind, searched with one potential, a second search with twice the tries found a path more than 0.1 eV lower, or one with no barrier, in 16, where barriers averaged 0.9 eV. Three slower ones hadn't ended, and neither search can find a mechanism that wasn't among its routes.", "On our structures, mostly of non-metals, VASP's single points repeated 133 of r²SCAN+rVV10's barriers to 0.008 eV on average (1% of their mean size), and 159 reaction energies to 0.012 eV (1%). A finer k-mesh moved such values by under 0.01 eV on average (under 1%), and by 0.17 eV at most.", "Energies are electronic ones, extrapolated to no smearing, with no zero-point, thermal or entropy terms and no spin–orbit coupling. They hold for this slab and coverage, and the slab's size wasn't varied for this case."], "doubts": ["Some of these results are doubtful; see the notes after them."], "reacting_bonds": {"site_and_mechanism": "at an OH bonded to two In, with the proton of a neighbour, an OH bonded to three In", "bonds_to_form": ["H134–N154", "Sn139–O130"], "bonds_to_break": ["O128–H134"], "bonds_free_to_break_or_stay": ["Sn139–N154"]}, "outcome": "One saddle was found on the path. The path's largest rise is from the path's end to the products apart.", "values": [{"quantity": "barrier", "definition": "The energy of the saddle less that of the adsorbed complex. The path itself starts 0.07 eV above the latter, and no barrier between those two was calculated. In rev-vdW-DF2 and RPBE, another of the path's saddles or minima gives a larger value, which is the one given.", "eV": {"r²SCAN+rVV10": 0.07, "HSE06-D3(BJ)": 0.04, "rev-vdW-DF2": -0.01, "RPBE": -0.01}, "agreement": "The slab's 3 methods with dispersion lie on both sides of zero, and span 0.08 eV.", "zero_point_term_to_add_eV": {"r²SCAN+rVV10": -0.07}}, {"quantity": "saddle's energy from the gas", "definition": "The energy of the saddle less that of the reactants apart. It's negative where the saddle lies below the gas's level.", "eV": {"r²SCAN+rVV10": -1.79, "HSE06-D3(BJ)": -1.72, "rev-vdW-DF2": -1.39, "RPBE": 0.97}, "agreement": "The slab's 3 methods with dispersion agree on the sign, and span 0.40 eV, or 22% of r²SCAN+rVV10's value. RPBE, without dispersion, has the opposite sign to r²SCAN+rVV10."}, {"quantity": "reverse barrier", "definition": "The energy of the saddle less that of the path's end.", "eV": {"r²SCAN+rVV10": 0.12, "HSE06-D3(BJ)": 0.11, "rev-vdW-DF2": 0.15, "RPBE": 0.19}, "agreement": "The slab's 3 methods with dispersion span 0.04 eV, or 33% of r²SCAN+rVV10's value.", "zero_point_term_to_add_eV": {"r²SCAN+rVV10": -0.12}}, {"quantity": "largest rise", "definition": "Each method's own largest rise from one state to a later one, between the reactants and the products, among the states that it calculated. In r²SCAN+rVV10 it's from the path's end to the products apart.", "eV": {"r²SCAN+rVV10": 0.84, "HSE06-D3(BJ)": 0.69, "rev-vdW-DF2": 0.68, "RPBE": 1.34}, "agreement": "The slab's 3 methods with dispersion span 0.16 eV, or 19% of r²SCAN+rVV10's value."}, {"quantity": "adsorption energy", "definition": "The energy of the adsorbed complex less that of the reactants apart. It's negative where the gas binds. The value includes a change of the surface's own, in which In109–O130 parted. Only places near the reacting sites were searched.", "eV": {"r²SCAN+rVV10": -1.87, "HSE06-D3(BJ)": -1.76, "rev-vdW-DF2": -1.28, "RPBE": 1.34}, "agreement": "The slab's 3 methods with dispersion agree on the sign, and span 0.59 eV, or 32% of r²SCAN+rVV10's value. RPBE, without dispersion, has the opposite sign to r²SCAN+rVV10."}, {"quantity": "reaction energy", "definition": "The energy of the products apart less that of the reactants apart. It's negative where the step releases energy. The surface after was relaxed from this path's end, and may not be in its lowest form.", "eV": {"r²SCAN+rVV10": -1.07, "HSE06-D3(BJ)": -1.14, "rev-vdW-DF2": -0.86, "RPBE": 0.33}, "agreement": "The slab's 3 methods with dispersion agree on the sign, and span 0.28 eV, or 26% of r²SCAN+rVV10's value. RPBE, without dispersion, has the opposite sign to r²SCAN+rVV10."}, {"quantity": "reaction energy to the lowest product found", "definition": "The same equation's energy, to the lowest product of a separate search over sites and conformers, which a learned potential proposed and DFT relaxed. No path to that product was calculated. This case's series take this value. Its route or site, before it relaxed: at an OH bonded to two In, with the proton of a neighbour, an OH bonded to three In. In it O128 is bonded to H138, In108, In105 and In115; O130 is bonded to Sn139 and In115; H138 is bonded to O128; Sn139 is bonded to O130, N172, N154 and C141.", "eV": {"r²SCAN+rVV10": -2.08, "HSE06-D3(BJ)": -2.11, "rev-vdW-DF2": -1.63, "RPBE": -0.05}, "agreement": "The slab's 3 methods with dispersion agree on the sign, and span 0.48 eV, or 23% of r²SCAN+rVV10's value. RPBE, without dispersion, has the same sign as r²SCAN+rVV10."}, {"quantity": "reaction energy before anything leaves", "definition": "The energy of the path's end less that of the reactants apart.", "eV": {"r²SCAN+rVV10": -1.91, "HSE06-D3(BJ)": -1.83, "rev-vdW-DF2": -1.54, "RPBE": 0.78}, "agreement": "The slab's 3 methods with dispersion agree on the sign, and span 0.37 eV, or 19% of r²SCAN+rVV10's value. RPBE, without dispersion, has the opposite sign to r²SCAN+rVV10."}, {"quantity": "desorption energy of what leaves", "definition": "The energy of the products apart less that of the path's end. It includes the surface's relaxation afterwards, and no barrier to it was searched for.", "eV": {"r²SCAN+rVV10": 0.84, "HSE06-D3(BJ)": 0.69, "rev-vdW-DF2": 0.68, "RPBE": -0.45}, "agreement": "The slab's 3 methods with dispersion agree on the sign, and span 0.16 eV, or 19% of r²SCAN+rVV10's value. RPBE, without dispersion, has the opposite sign to r²SCAN+rVV10."}], "notes": ["No rate is given, since the barrier or the vibrations that were calculated don't support one."], "states": {"about": "All of these are r²SCAN+rVV10's, unless a key names another method. An atom's number is its place in the cell, and a bonded neighbour is any atom within about 1.3 times the sum of the covalent radii, which at a saddle can be a mere contact. Energies count from the surface before the step, with any arriving gas far away. An imaginary wavenumber is from DFT's curvature along a direction that the optimiser's model gave, so its size is a lower limit. Stiff vibrations are the harmonic ones above 1300 cm⁻¹, of the atoms around the reacting bonds alone. A slab's gap and edges are those of the whole thin slab at its k-points, surface states and underside included, so they aren't the material's own. Where a molecule has no bound empty level, its LUMO is a state of its box. The dipole is the whole cell's, and is positive where its positive end is on top.", "in_order": [{"state": "the surface before the step", "is": "a minimum", "lengths_Å": {"O128–H134": 0.96}, "stiff_vibrations_per_cm": [3813, 3833], "bonded_neighbours_Å": {"O128": "H134 0.96, In108 2.28, In115 2.31, In105 2.43", "O130": "H138 0.96, In115 2.25, In109 2.29", "H134": "O128 0.96"}, "bader_charges_e": {"O128": -1.26, "O130": -1.25, "H134": 0.57}, "gap_eV": {"r²SCAN+rVV10": 1.77, "HSE06-D3(BJ)": 2.74}, "band_edges_from_the_vacuum_eV": {"r²SCAN+rVV10": {"highest_filled": -5.77, "lowest_empty": -4.0}, "HSE06-D3(BJ)": {"highest_filled": -6.43, "lowest_empty": -3.69}}, "dipole_e_Å": 0.02}, {"state": "the arriving gas", "is": "a molecule of SnC₁₀H₂₇N₃", "lengths_Å": {"Sn139–N154": 2.04}, "bonded_neighbours_Å": {"Sn139": "N163 2.03, N154 2.04, N172 2.05, C141 2.19", "N154": "C153 1.45, C155 1.45, Sn139 2.04"}, "bader_charges_e": {"Sn139": 1.97, "N154": -1.24}, "homo_lumo_gap_eV": {"r²SCAN+rVV10": 4.04, "HSE06-D3(BJ)": 4.73}}, {"state": "the adsorbed complex", "is": "a minimum off the path, the lowest that was found with the gas whole, which may lie at another site", "energy_eV": -1.87, "lengths_Å": {"Sn139–N154": 2.11, "Sn139–O130": 2.22, "N172–In109": 2.49}, "stiff_vibrations_per_cm": [3753, 3800], "bonded_neighbours_Å": {"In109": "O118 2.13, O95 2.15, O122 2.21, O99 2.25, O84 2.26, N172 2.49", "O130": "H138 0.97, In115 2.21, Sn139 2.22", "Sn139": "N154 2.11, N163 2.14, N172 2.15, O130 2.22, C141 2.25", "N154": "C153 1.44, C155 1.44, Sn139 2.11", "N172": "C171 1.48, C173 1.48, Sn139 2.15, In109 2.49"}, "bader_charges_e": {"In109": 1.93, "O130": -1.25, "Sn139": 2.02, "N154": -1.23, "N172": -1.17, "sum over the atoms from the gas": 0.11}, "gap_eV": {"r²SCAN+rVV10": 0.5, "HSE06-D3(BJ)": 1.39}, "dipole_e_Å": 0.14, "other_bonds_since_the_reactants": "In104–N163 and In109–N172 formed, and In109–O130 parted"}, {"state": "the path's start", "is": "a minimum", "energy_eV": -1.8, "lengths_Å": {"H134–N154": 1.51, "Sn139–O130": 2.2, "O128–H134": 1.06, "Sn139–N154": 2.19}, "stiff_vibrations_per_cm": [1324, 1975, 3770], "bonded_neighbours_Å": {"O128": "H134 1.06, In108 2.19, In115 2.28, In105 2.31", "O130": "H138 0.97, Sn139 2.20, In115 2.26", "H134": "O128 1.06", "Sn139": "N172 2.07, N154 2.19, N163 2.26, O130 2.20, C141 2.23", "N154": "C155 1.46, C153 1.46, Sn139 2.19"}, "bader_charges_e": {"O128": -1.3, "O130": -1.24, "H134": 0.6, "Sn139": 2.03, "N154": -1.19, "sum over the atoms from the gas": 0.12}, "gap_eV": {"r²SCAN+rVV10": 0.6, "HSE06-D3(BJ)": 1.5}, "dipole_e_Å": 0.19, "other_bonds_since_the_reactants": "In104–N163 formed, and In109–O130 parted"}, {"state": "the saddle", "is": "a saddle", "energy_eV": -1.79, "lengths_Å": {"H134–N154": 1.36, "Sn139–O130": 2.19, "O128–H134": 1.14, "Sn139–N154": 2.21}, "angles_deg": {"O128–H134–N154": 172, "Sn139–N154–H134": 104, "N154–Sn139–O130": 81}, "imaginary_wavenumber_per_cm": 138, "stiff_vibrations_per_cm": [1441, 1479, 3774], "bonded_neighbours_Å": {"O128": "H134 1.14, In108 2.17, In115 2.26, In105 2.29", "O130": "H138 0.96, Sn139 2.19, In115 2.26", "H134": "O128 1.14", "Sn139": "N172 2.08, N154 2.21, N163 2.25, O130 2.19, C141 2.23", "N154": "C155 1.46, C153 1.47, Sn139 2.21"}, "bader_charges_e": {"O128": -1.29, "O130": -1.24, "H134": 0.58, "Sn139": 2.02, "N154": -1.18}, "gap_eV": {"r²SCAN+rVV10": 0.69, "HSE06-D3(BJ)": 1.6}, "dipole_e_Å": 0.29, "other_bonds_since_the_reactants": "In104–N163 formed, and In109–O130 parted"}, {"state": "the path's end", "is": "a minimum", "energy_eV": -1.91, "lengths_Å": {"H134–N154": 1.06, "Sn139–O130": 2.1, "O128–H134": 1.65, "Sn139–N154": 2.4}, "stiff_vibrations_per_cm": [1395, 1563, 2669, 3761], "bonded_neighbours_Å": {"O128": "In108 2.15, In115 2.20, In105 2.26", "O130": "H138 0.97, Sn139 2.10, In115 2.33", "H134": "N154 1.06", "Sn139": "N172 2.06, N163 2.22, N154 2.40, O130 2.10, C141 2.22", "N154": "H134 1.06, C155 1.47, C153 1.47, Sn139 2.40"}, "bader_charges_e": {"O128": -1.28, "O130": -1.23, "H134": 0.49, "Sn139": 2.02, "N154": -1.15}, "gap_eV": {"r²SCAN+rVV10": 1.07, "HSE06-D3(BJ)": 2.0}, "dipole_e_Å": 0.61, "other_bonds_since_the_reactants": "In104–N163 formed, and In109–O130 parted"}, {"state": "the surface after the step", "is": "a minimum", "lengths_Å": {"Sn139–O130": 2.02}, "stiff_vibrations_per_cm": [3719], "bonded_neighbours_Å": {"O128": "In108 2.11, In115 2.16, In105 2.20", "O130": "H138 0.97, Sn139 2.02, In115 2.33", "Sn139": "O130 2.02, N172 2.02, N163 2.12, C141 2.20"}, "bader_charges_e": {"O128": -1.26, "O130": -1.25, "Sn139": 1.96}, "gap_eV": {"r²SCAN+rVV10": 1.57, "HSE06-D3(BJ)": 2.51}, "band_edges_from_the_vacuum_eV": {"r²SCAN+rVV10": {"highest_filled": -4.94, "lowest_empty": -3.37}, "HSE06-D3(BJ)": {"highest_filled": -5.59, "lowest_empty": -3.08}}, "dipole_e_Å": 0.61, "other_bonds_since_the_reactants": "In104–N163 formed, and In109–O130 parted"}, {"state": "the leaving gas", "is": "a molecule of C₂H₇N", "lengths_Å": {"H134–N154": 1.01}, "stiff_vibrations_per_cm": [1477, 3517], "bonded_neighbours_Å": {"H134": "N154 1.01", "N154": "H134 1.01, C153 1.45, C155 1.45"}, "bader_charges_e": {"H134": 0.34, "N154": -1.03}, "homo_lumo_gap_eV": {"r²SCAN+rVV10": 5.15, "HSE06-D3(BJ)": 5.61}}]}, "structures": {"about": "Positions in Å of the reacting groups and the atoms that hold them, with the vacuum along +z. The slab is periodic in its plane, so two bonded atoms may be printed a cell apart. The minima and saddles are r²SCAN+rVV10's.", "the path's start": "In104 2.07 9.12 14.15; In105 5.39 9.43 14.10; In108 7.16 12.37 14.22; In115 3.77 12.55 14.40; O128 5.52 11.40 15.30; O130 2.54 11.86 16.16; H134 5.34 11.37 16.35; H138 2.24 12.67 16.59; Sn139 2.97 10.43 17.78; C140 1.41 12.80 18.99; C141 1.84 11.40 19.44; C142 0.61 10.66 19.95; C143 2.86 11.51 20.58; H144 0.68 12.77 18.18; H145 0.93 13.32 19.83; H146 2.25 13.42 18.68; H147 0.78 9.60 20.15; H148 0.29 11.12 20.89; H149 -0.23 10.74 19.26; H150 2.39 12.04 21.42; H151 3.75 12.07 20.29; H152 3.18 10.54 20.94; C153 4.84 12.95 17.88; N154 4.88 11.50 17.78; C155 5.96 11.02 18.65; H156 4.61 13.31 18.89; H157 4.15 13.41 17.18; H158 5.84 13.35 17.64; H159 6.06 9.94 18.60; H160 5.81 11.31 19.70; H161 6.90 11.48 18.32; C162 0.22 9.69 16.68; N163 1.59 9.21 16.46; C164 1.62 7.82 16.92; H165 0.11 10.75 16.44; H166 -0.10 9.52 17.71; H167 -0.48 9.12 16.05; H168 1.30 7.73 17.97; H169 2.62 7.40 16.81; H170 0.93 7.21 16.32; C171 4.95 8.02 17.82; N172 3.94 8.77 18.54; C173 3.39 7.98 19.61; H174 5.38 8.59 17.00; H175 4.56 7.09 17.37; H176 5.77 7.73 18.49; H177 4.16 7.76 20.37; H178 2.58 8.50 20.13; H179 2.99 7.01 19.28", "the saddle": "In104 2.07 9.12 14.14; In105 5.40 9.44 14.11; In108 7.15 12.37 14.22; In115 3.79 12.55 14.40; O128 5.53 11.40 15.28; O130 2.58 11.86 16.18; H134 5.32 11.35 16.40; H138 2.29 12.68 16.61; Sn139 2.99 10.41 17.77; C140 1.54 12.84 19.02; C141 1.93 11.42 19.45; C142 0.67 10.72 19.95; C143 2.94 11.49 20.59; H144 0.80 12.84 18.21; H145 1.08 13.36 19.87; H146 2.40 13.44 18.71; H147 0.80 9.65 20.14; H148 0.37 11.18 20.90; H149 -0.17 10.85 19.27; H150 2.50 12.04 21.43; H151 3.86 12.00 20.31; H152 3.22 10.50 20.96; C153 4.94 12.88 17.90; N154 4.95 11.43 17.71; C155 6.04 10.86 18.51; H156 4.72 13.18 18.93; H157 4.24 13.38 17.23; H158 5.94 13.27 17.67; H159 6.23 9.83 18.24; H160 5.85 10.91 19.59; H161 6.96 11.44 18.31; C162 0.24 9.73 16.70; N163 1.60 9.22 16.47; C164 1.59 7.83 16.92; H165 0.15 10.79 16.46; H166 -0.08 9.56 17.73; H167 -0.48 9.18 16.07; H168 1.30 7.74 17.97; H169 2.58 7.38 16.79; H170 0.88 7.24 16.33; C171 4.88 7.92 17.84; N172 3.93 8.74 18.56; C173 3.37 8.01 19.67; H174 5.28 8.40 16.96; H175 4.44 6.96 17.50; H176 5.73 7.65 18.50; H177 4.14 7.77 20.42; H178 2.59 8.57 20.18; H179 2.93 7.04 19.36", "the path's end": "In104 2.08 9.11 14.13; In105 5.39 9.48 14.15; In108 7.12 12.35 14.26; In115 3.82 12.54 14.37; O128 5.48 11.43 15.30; O130 2.46 11.91 16.16; H134 5.14 11.71 16.89; H138 2.20 12.75 16.54; Sn139 2.82 10.56 17.73; C140 1.07 12.78 18.92; C141 1.66 11.46 19.40; C142 0.53 10.57 19.92; C143 2.65 11.71 20.54; H144 0.36 12.65 18.10; H145 0.52 13.26 19.74; H146 1.83 13.50 18.60; H147 0.84 9.56 20.16; H148 0.13 11.02 20.84; H149 -0.30 10.52 19.21; H150 2.11 12.15 21.38; H151 3.44 12.40 20.25; H152 3.12 10.78 20.89; C153 4.59 13.41 17.87; N154 4.77 11.95 17.86; C155 5.81 11.60 18.84; H156 4.10 13.73 18.80; H157 4.02 13.77 17.01; H158 5.56 13.91 17.84; H159 5.91 10.53 18.93; H160 5.55 12.01 19.82; H161 6.77 12.04 18.53; C162 0.16 9.51 16.66; N163 1.58 9.20 16.49; C164 1.77 7.82 16.97; H165 -0.07 10.55 16.42; H166 -0.19 9.28 17.67; H167 -0.44 8.87 15.99; H168 1.44 7.69 18.01; H169 2.82 7.53 16.89; H170 1.19 7.12 16.35; C171 5.21 8.61 17.68; N172 4.11 9.14 18.46; C173 3.69 8.22 19.49; H174 5.59 9.35 16.98; H175 4.96 7.72 17.10; H176 6.05 8.34 18.35; H177 4.50 8.10 20.24; H178 2.81 8.59 20.03; H179 3.45 7.21 19.11"}, "notes_on_the_results": {"doubts": ["This path's product lies 1.0 eV above the lowest that was found in r²SCAN+rVV10, so the rise to it is this path's alone, and the step's may be far lower."]}, "run_times": ["search for the step's paths with the learned potential PET-MAD and D3(BJ) (179 atoms): 8,706 s on 16 vCPUs (Intel Xeon).", "first guesses at the step's saddles with the learned potential PET-MAD and D3(BJ) (179 atoms): 668 s on 16 vCPUs (Intel Xeon).", "searches for saddles and their ends with a learned potential, and not DFT, 3 runs (179 atoms): 24 to 579 s each on one shared H100.", "turning groups about their bonds, with no energies: 4 s on 4 vCPUs (AMD EPYC).", "relaxations with a learned potential, and not DFT, 2 runs (169 to 179 atoms): 46 to 52 s each on one shared H100.", "checks of the proposed structures with the learned potential PET-MAD and D3(BJ), 2 runs (179 atoms): 72 to 2,530 s each on 8 vCPUs (Intel Xeon).", "r²SCAN+rVV10 relaxation in our DFT code, with the learned potential PET-MAD choosing the steps, 10 runs (138 to 179 atoms): 40 to 261 s each on 16 vCPUs (AMD EPYC, Intel Xeon).", "r²SCAN+rVV10 single point in our DFT code, with a search for lower electronic states, 13 runs (138 to 179 atoms): 127 to 689 s each on 16 vCPUs (AMD EPYC, Intel Xeon, Intel Xeon 6975P-C).", "r²SCAN+rVV10 relaxation of a molecule in our DFT code, with the learned potential PET-MAD choosing the steps (41 atoms): 99 s on 16 vCPUs (Intel Xeon).", "r²SCAN+rVV10 single point of a molecule in our DFT code, with a search for lower electronic states (41 atoms): 117 s on 16 vCPUs (Intel Xeon).", "r²SCAN+rVV10 search for saddles and their ends in our DFT code, with the learned potential PET-MAD choosing the steps (179 atoms): 2,331 s on 16 vCPUs (AMD EPYC).", "search for the lowest product with the learned potential PET-MAD and D3(BJ) (179 atoms): 988 s on 16 vCPUs (AMD EPYC).", "relaxations with the learned potential PET-MAD and D3(BJ) (169 atoms): 310 s on 16 vCPUs (AMD EPYC).", "r²SCAN+rVV10 relaxation of a molecule in our DFT code, with the learned potential PET-MAD choosing the steps, 2 runs (10 atoms): 29 to 48 s each on 8 vCPUs (AMD EPYC, Intel Xeon).", "r²SCAN+rVV10 single point of a molecule in our DFT code, with a search for lower electronic states, 2 runs (10 atoms): 22 to 43 s each on 8 vCPUs (AMD EPYC, Intel Xeon).", "rev-vdW-DF2 single point in our DFT code, with a search for lower electronic states, 2 runs (138 to 169 atoms): 73 to 370 s each on 16 vCPUs (AMD EPYC, Intel Xeon).", "RPBE single point in our DFT code, with a search for lower electronic states, 2 runs (138 to 169 atoms): 128 to 163 s each on 16 vCPUs (Intel Xeon).", "HSE06-D3(BJ) single point in our DFT code, with a search for lower electronic states (169 atoms): 22 s on one H100.", "ωB97M-V single point in our DFT code, with a search for lower electronic states (169 atoms): 47 s on one H100.", "rev-vdW-DF2 single point of a molecule in our DFT code, with a search for lower electronic states (41 atoms): 41 s on 16 vCPUs (Intel Xeon).", "RPBE single point of a molecule in our DFT code, with a search for lower electronic states (41 atoms): 28 s on 16 vCPUs (Intel Xeon).", "HSE06-D3(BJ) single point of a molecule in our DFT code, with a search for lower electronic states (41 atoms): 17 s on one H100.", "rev-vdW-DF2 single point of a molecule in our DFT code, with a search for lower electronic states (10 atoms): 16 s on 8 vCPUs (AMD EPYC).", "RPBE single point of a molecule in our DFT code, with a search for lower electronic states (10 atoms): 7 s on 8 vCPUs (AMD EPYC).", "HSE06-D3(BJ) single point of a molecule in our DFT code, with a search for lower electronic states (10 atoms): 19 s on 8 vCPUs (AMD EPYC).", "HSE06-D3(BJ) single point in our DFT code, with a search for lower electronic states (138 atoms): 16 s on one H200.", "rev-vdW-DF2 single points on 5 structures in our DFT code, with a search for lower electronic states (179 atoms): 572 s on 16 vCPUs (AMD EPYC).", "RPBE single points on 5 structures in our DFT code, with a search for lower electronic states (179 atoms): 475 s on 16 vCPUs (AMD EPYC).", "HSE06-D3(BJ) single points on 5 structures in our DFT code, with a search for lower electronic states (179 atoms): 102 s on one H100.", "r²SCAN+rVV10 force constants by finite differences in our DFT code, 7 runs (41 to 179 atoms): 329 to 2,323 s each on 16 vCPUs (AMD EPYC, Intel Xeon).", "r²SCAN+rVV10 force constants by finite differences in our DFT code (10 atoms): 103 s on 8 vCPUs (AMD EPYC)."]}